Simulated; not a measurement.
{"formula": "EuO", "space_group": "Fm-3m", "property": "the elastic constants, and the bulk, shear and Young's moduli", "method": {"name": "small strains, starting from the crystal as relaxed in r²SCAN+rVV10", "program": "our DFT code", "run_in": "r²SCAN+rVV10", "as_run": ["Our DFT code strained the relaxed crystal, in r²SCAN+rVV10."], "in_general": "The cell is strained slightly along each independent direction, its atoms are relaxed, and the elastic constants are read from the stresses, in the ground state's own method and magnetic order. The moduli are Hill's means for a dense polycrystal at 0 K. They say how a perfect crystal gives at first, and nothing of when it yields or breaks. Our DFT code, VASP or ABINIT gives the forces and stresses, and our own scripts fit the constants to them. Outside our DFT code they also relax the atoms, and they correct VASP's stress for its cutoff.", "caveats": ["The ground state's runs didn't search the filling of the open d or f shell, so a state of lower energy, perhaps with a gap, may have been missed."]}, "notes": ["Our DFT code strained the relaxed crystal, in r²SCAN+rVV10."], "structure": {"cell": {"a": 5.021}, "sites": [["Eu", "4a", 0, 0, 0], ["O", "4b", 0.5, 0.5, 0.5]], "relaxed_in": "r²SCAN+rVV10", "starting_structure": "a measured one from the Crystallography Open Database"}, "values": {"bulk_modulus_in_GPa": 110, "shear_modulus_in_GPa": 68, "Young's_modulus_in_GPa": 168}, "notes_on_the_results": {"notes": ["Elastic constants in GPa (atoms relaxed under strains of about 2%): C₁₁ = 232, C₁₂ = 49.4, C₄₄ = 55.2.", "A polycrystal, by Hill's mean: bulk modulus 110 GPa, shear modulus 67.6 GPa, Young's modulus 168 GPa, Poisson's ratio 0.25."]}, "run_times": {"this_calculation": ["Our DFT code, r²SCAN+rVV10 relaxation in a fixed cell for the elastic constants, 3 runs (2 atoms, 23×23×23 k-mesh, spin-polarised, 1 step): 21 to 35 s each on 16 vCPUs (Intel Xeon), summing to 90 s."]}}